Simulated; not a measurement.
{"formula": "Nd2TeS2", "space_group": "P-3m1", "property": "orbital make-up of the electronic states", "method": {"name": "r²SCAN+rVV10, with Löwdin's projections of the states", "program": "our DFT code", "known_error": "In our tests on 61 crystals, our DFT code and VASP agreed within 0.05 eV on a centre and 1 point on a share nine times in ten, but another choice of orbitals often changes a share by 10 to 60% of itself, and typically moves a centre by 0.1 eV, or by 0.3 for an early metal's d and 0.7 for a metal's p."}, "notes": ["Our DFT code projects the states on free atoms' orbitals, made orthogonal by Löwdin's method, and our own script averages over energy, so counts and shares are approximate.", "A shell's centre is the mean energy of the middle 80% of its filled states, over all its element's atoms, and its marks are the means around their 10% and 90% points. Its count includes its share of the bonds, so a formally empty shell has one too.", "Energies are from the valence-band top, and states are counted down to −17 eV. A shell may have gaps between its marks, so its centre is a mean and needn't be a level. Weight in a distant band can pull a mark far out, and the centre too.", "The shares of the highest filled and the lowest empty state are means over any states that are degenerate with them. Those within 0.3 eV can differ, since a flatter band nearby can outweigh that state.", "The rest of the states lies in shells that aren't named, such as most elements' outer s, or in no orbital, as between the atoms. Most metals' empty p shells aren't projected on, so their neighbours' counts and shares take in part of that weight.", "The d shell of Nd is wide enough to take in part of the neighbours' states, so its weight in the filled states can be too high.", "These states are calculated without spin–orbit coupling, which would split Te 5p.", "The remaining notes are on the crystal's structure and ground state.", "Nd is calculated as trivalent, with its 4f electrons held in the core, so their moment and levels are left out. Its PAW file is pslibrary's, regenerated with an added f projector that was set by agreement with VASP.", "The gap in r²SCAN+rVV10 is typically 20 to 30% too narrow, by our tests.", "The ground state's values with spin–orbit coupling are our DFT code's without it, plus the changes that VASP finds in r²SCAN, since our DFT code can't add it with our PAW files that hold 4f electrons in the core."], "structure": {"cell": {"a": 4.629, "c": 7.744}, "sites": [["Nd", "2d", "1/3", "2/3", 0.2662], ["Te", "1a", 0, 0, 0], ["S", "2d", "1/3", "2/3", 0.6353]], "relaxed_in": "r²SCAN+rVV10", "starting_structure": "a measured one from the Crystallography Open Database"}, "values": {"filled_shells": {"Nd 5d": {"electrons_per_atom": 1.8, "centre_eV": null, "lower_mark_eV": null, "upper_mark_eV": -1.1}, "Te 5s": {"electrons_per_atom": 1.7, "centre_eV": -10.09, "lower_mark_eV": -10.2, "upper_mark_eV": -9.9}, "Te 5p": {"electrons_per_atom": 4.7, "centre_eV": -1.57, "lower_mark_eV": -3.1, "upper_mark_eV": -0.6}, "S 3p": {"electrons_per_atom": 4.7, "centre_eV": -2.4, "lower_mark_eV": -3.5, "upper_mark_eV": -0.9}}, "shares_within_0.3_eV_of_the_valence_band_top_percent": {"S 3p": 47, "Te 5p": 46, "Nd 5d": 5, "the rest": 2}, "shares_within_0.3_eV_of_the_conduction_band_bottom_percent": {"Nd 5d": 88, "S 3p": 4, "Te 5s": 1, "Te 5p": 1, "the rest": 6}, "shares_of_the_highest_filled_state_percent": {"S 3p": 58, "Te 5p": 37, "Nd 5d": 3, "the rest": 2}, "shares_of_the_lowest_empty_state_percent": {"Nd 5d": 90, "S 3p": 2, "Te 5s": 2, "the rest": 5}}, "ground_state": {"method": "r²SCAN+rVV10", "program": "our DFT code", "energy_above_hull_meV_per_atom": 2, "magnetic_order_without_4f_moments": "none"}, "notes_on_the_results": {"notes": ["Part of Nd 5d lies far down, among the s bands, which pull its lower mark down to −10.1 eV, and can pull its centre too, which comes out at −3.09 eV, so neither is given as a value."]}, "run_times": {"this_property": ["Our DFT code, r²SCAN+rVV10 single point with density of states (5 atoms, 144 k-points, 1,372-point k-mesh for the density of states): 9 s on 16 vCPUs (AMD EPYC)."]}}